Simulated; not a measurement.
{"formula": "Sc2PtSi", "space_group": "P2_1/m", "property": "electric field gradients and quadrupole couplings", "method": {"name": "r²SCAN", "program": "dft", "known_error": "These runs use's own PAW data, which differ from the ground state's."}, "notes": ["The gradients are for atoms at rest. Vzz is the tensor's principal value of largest size. A coupling is the size of eQVzz/h, for the isotope's tabulated quadrupole moment Q (Stone, IAEA, INDC(NDS)-0833, 2021). A site's number counts its element's sites in the structure's order.", "Spin–orbit coupling is left out, which can move the gradients at and beside Pt. In our tests it moved some heavy elements' by next to nothing, and Bi's in Bi₂Se₃ by over half.", "We haven't compared a gradient at Pt with measurement, so the known error doesn't cover it."], "caution": "Some of these results are doubtful; see the notes after them.", "structure": {"cell": {"a": 5.409, "b": 4.125, "c": 7.179, "beta": 110.38}, "sites": [["Sc", "2e", 0.2053, 0.25, 0.4386], ["Sc", "2e", 0.2214, 0.25, 0.9143], ["Pt", "2e", 0.6377, 0.25, 0.288], ["Si", "2e", 0.6719, 0.25, 0.7897]], "relaxed_in": "r²SCAN", "starting_structure": "a calculated one from the Alexandria database"}, "values": {"sites": {"Sc1": {"Vzz_1e21_V_per_m2": -0.96, "asymmetry": 0.84, "isotope": "45Sc", "quadrupole_coupling_size_MHz": 5.1, "highest_NQR_line_MHz": 1.01}, "Sc2": {"Vzz_1e21_V_per_m2": 0.23, "asymmetry": 1.0, "isotope": "45Sc", "quadrupole_coupling_size_MHz": 1.24, "highest_NQR_line_MHz": 0.237}, "Pt": {"Vzz_1e21_V_per_m2": 41.8, "asymmetry": 0.14, "Vzz_axis": "along c"}, "Si": {"Vzz_1e21_V_per_m2": 2.19, "asymmetry": 0.7}}}, "ground_state": {"method": "r²SCAN", "program": "dft", "energy_above_hull_meV_per_atom": 5, "magnetic_order": "none"}, "notes_on_the_results": {"notes": ["By Löwdin's projections in the DFT code, Pt's d orbitals hold 8.97 electrons, and dxy + dx²−y² − (dxz + dyz)/2 − dz² is −0.07, with z along the axis of Vzz. These counts move charge from anions to cations, so they compare only between sites with like neighbours, and to about 0.03 electron. A positive imbalance makes Vzz more positive, but uneven p orbitals, which aren't counted, often outweigh it.", "The gradient at Pt is what is left of large parts that cancel.", "At Sc1, Sc2 and Si, a coarser mesh of k-points may change the gradient by up to a quarter, or by 0.04 × 10²¹ V/m² where it is small.", "Where the asymmetry is near 1, Vzz's sign and axis say little."]}, "run_times": {"this_property": ["r²SCAN single point with electric field gradients (8 atoms, 2,600 k-points): 72 s on 16 vCPUs (Intel Xeon).", "r²SCAN single point with electric field gradients on a coarser k-mesh as a check (8 atoms, 1,260 k-points): 58 s on 4 vCPUs (Intel Xeon).", "r²SCAN single point (8 atoms, 560 k-points): 5 s on 16 vCPUs (AMD EPYC).", "Together these used 24 vCPU-minutes."]}}